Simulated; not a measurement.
{"formula": "NiTe2", "space_group": "P-3m1", "property": "band gap", "method": {"name": "HSE06, without phonons or spin–orbit coupling", "program": "dft", "known_error": "In our tests HSE06 closed several narrow gaps, of up to 0.3 eV, and an optical one of 0.75 eV. A zero can also be false where the real crystal has a lower symmetry."}, "notes": ["The calculation keeps the crystal's symmetry, so it could miss a gap that needs orbitals or charges to order, or atoms to pair."], "values": {"band_gap_eV": 0.0, "band_gap_with_spin_orbit_eV": null}, "measured": ["Measured: band gap 0 eV (a metal, no gap)."], "structure": {"cell": {"a": 3.85, "c": 5.288}, "sites": [["Ni", "1a", 0, 0, 0], ["Te", "2d", "1/3", "2/3", 0.2459]], "relaxed_in": "r²SCAN+rVV10", "starting_structure": "a measured one from the Crystallography Open Database"}, "ground_state": {"method": "r²SCAN+rVV10", "program": "dft", "energy_above_hull_meV_per_atom": 0, "band_gap_eV": 0.0, "band_gap_with_spin_orbit_eV": 0.0, "magnetic_order": "none"}, "notes_on_the_results": {"notes": ["HSE06 with spin–orbit coupling wasn't run, since so plain a metal would have no gap with it either."]}, "run_times": {"this_property": ["HSE06 single point with band energies (3 atoms, 240 k-points, bands at 5 k-points): 23 s on 16 vCPUs (AMD EPYC).", "HSE06 single point (3 atoms, 240 k-points): 8 s on 16 vCPUs (AMD EPYC).", "Together these used 8.3 vCPU-minutes."]}}